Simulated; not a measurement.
{"formula": "Sr2Sn2AsP", "space_group": "P4mm", "property": "Mössbauer parameters", "of": {"nucleus": "119Sn"}, "method": {"name": "r²SCAN+rVV10", "program": "dft", "known_error": "In our tests its isomer shifts missed 27 measured ones by 0.12 mm/s on average, and its splittings were typically a quarter off, and too large for tin(II)."}, "notes": ["The parameters are for atoms at rest. Velocities are for the γ ray of 23.87 keV. The splitting has the sign of eQVzz, for the excited level's tabulated quadrupole moment Q of −132 mb (Stone, IAEA, INDC(NDS)-0833, 2021). A site's number counts its element's sites in the structure's order.", "The isomer shift is against CaSnO₃ or SnO₂, from the density at the nucleus by a straight line that is fitted to the measured shifts of 27 sites. How well it ranks similar crystals hasn't been tested.", "Spin–orbit coupling is left out, which can move the gradients at and beside Sn. In our tests it moved some heavy elements' by next to nothing, and Bi's in Bi₂Se₃ by over half."], "values": {"sites": {"Sn1": {"isomer_shift_mm_per_s": 2.37, "quadrupole_splitting_mm_per_s": 1.49, "Vzz_1e21_V_per_m2": -18.0, "asymmetry": 0, "Vzz_axis": "along c (towards a neighbouring As)"}, "Sn2": {"isomer_shift_mm_per_s": 2.32, "quadrupole_splitting_mm_per_s": 1.63, "Vzz_1e21_V_per_m2": -19.7, "asymmetry": 0, "Vzz_axis": "along c (towards a neighbouring P)"}}, "mean_isomer_shift_mm_per_s": 2.35}, "structure": {"cell": {"a": 4.392, "c": 9.026}, "sites": [["Sr", "1a", 0, 0, 0], ["Sr", "1b", 0.5, 0.5, 0.3376], ["Sn", "1a", 0, 0, 0.6244], ["Sn", "1b", 0.5, 0.5, 0.7243], ["As", "1a", 0, 0, 0.3429], ["P", "1b", 0.5, 0.5, 0.9972]], "relaxed_in": "r²SCAN+rVV10", "starting_structure": "a calculated one from the Open Quantum Materials Database"}, "ground_state": {"method": "r²SCAN+rVV10", "program": "dft", "energy_above_hull_meV_per_atom": 3, "magnetic_order": "none"}, "notes_on_the_results": {"notes": ["By Löwdin's projections, Sn1's valence shell holds 1.47 s and 2.41 p electrons, of which the p orbital along the axis of Vzz holds 0.85 electrons, and the two across it 0.78 each on average; Sn2's valence shell holds 1.47 s and 2.40 p electrons, of which the p orbital along the axis of Vzz holds 0.85 electrons, and the two across it 0.78 each on average. These counts move charge from anions to cations, so they compare only between sites with like neighbours, and to about 0.03 electron. In our tests an imbalance of under 0.2 electron followed the gradient poorly. In a few test crystals an s electron was worth about +3.6 mm/s of shift, and a p electron −0.4."]}, "run_times": {"this_property": ["r²SCAN+rVV10 single point with electric field gradients (6 atoms, 2,366 k-points): 16 s on 16 vCPUs (AMD EPYC).", "r²SCAN+rVV10 single point with electric field gradients (6 atoms, 1,000 k-points): 30 s on 4 vCPUs (AMD EPYC).", "r²SCAN+rVV10 single point (6 atoms, 512 k-points): 26 s on 4 vCPUs (AMD EPYC).", "Together these used 8.0 vCPU-minutes."]}}